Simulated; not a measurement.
{"formula": "LiMnTiF6", "space_group": "P321", "property": "piezoelectric response", "method": {"name": "r²SCAN+U (U = 1.7 eV on Mn and 1.4 eV on Ti), from the Berry phases and stresses of strained cells, the Born charges and the vibrations at Γ, at 0 K", "program": "dft", "known_error": "In our tests of r²SCAN on three crystals like wurtzite, d₃₃ was 2 to 20% from the measured one, and a soft crystal's coefficients, or those whose electrons' and atoms' parts largely cancel, can be much further off; none of those tests was on a magnet."}, "notes": ["The remaining notes are on the crystal's structure and ground state.", "In our tests on five chlorides and bromides, the gap in r²SCAN with a U was up to 1.5 eV too narrow. We have tested no fluoride, whose gap may be several eV too narrow.", "r²SCAN+U can choose the wrong magnetic order, or give one to a crystal that really has none."], "caution": "The crystal's structure or ground state is in some doubt; see the notes after the results.", "structure": {"cell": {"a": 8.721, "c": 4.733}, "sites": [["Li", "1a", 0, 0, 0], ["Li", "2d", "1/3", "2/3", 0.4964], ["Mn", "3e", 0.641, 0, 0], ["Ti", "3f", 0.3099, 0, 0.5], ["F", "6g", 0.1114, 0.5298, 0.7314], ["F", "6g", 0.1114, 0.2223, 0.7654], ["F", "6g", 0.2256, 0.4404, 0.2782]], "relaxed_in": "r²SCAN+U (U = 1.7 eV on Mn and 1.4 eV on Ti)", "starting_structure": "a calculated one from the Materials Project"}, "values": {"largest_longitudinal_e_C_per_m2": null, "largest_longitudinal_d_pC_per_N": null, "largest_shear_d_pC_per_N": null, "size_of_hydrostatic_d_pC_per_N": null, "largest_longitudinal_g_mV_m_per_N": null, "largest_thickness_coupling_k2_percent": null, "largest_shear_thickness_coupling_k2_percent": null, "largest_clamped_film_e31f_C_per_m2": null, "largest_harvesting_figure_GPa": null, "e_C_per_m2": null, "d_pC_per_N": null}, "ground_state": {"method": "r²SCAN+U", "program": "dft", "energy_above_hull_meV_per_atom": 0, "magnetic_order": "ferrimagnetic", "kind_of_order_is_decided_in_this_method": false}, "notes_on_the_results": {"notes": ["No reliable coefficients were found. The lowest vibration at Γ has a frequency of 23i cm⁻¹, which is within its error of zero, so the calculation can't tell whether the crystal would distort. That vibration's kinetic energy is 85% F.", "The remaining notes are on the crystal's structure and ground state.", "The magnetic order is undecided, since the lowest states are too close to rank with confidence."]}, "run_times": {"this_property": ["r²SCAN+U finite-difference Γ-point phonons with their ground state (27 atoms, 45 k-points, spin-polarised): 18 min on 16 vCPUs (Intel Xeon).", "r²SCAN+U single point with Berry-phase polarisation, 28 runs (27 atoms, 96 k-points, spin-polarised): 21 s to 1.8 min each on 16 vCPUs, summing to 32 min.", "HSE06 single point (27 atoms, 16 k-points, spin-polarised): 3.0 min on 16 vCPUs (Intel Xeon).", "HSE06 DFPT permittivity and Born charges with their ground state (27 atoms, 16 k-points, further k-points of its own for the field's response, spin-polarised): 12 min on 32 vCPUs (Intel Xeon).", "Together these used 20 vCPU-hours."]}}